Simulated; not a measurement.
{"formula": "Ba2IrGa2", "space_group": "R-3m", "property": "Bader charges", "method": {"name": "r²SCAN+rVV10, with Bader's analysis of the density", "program": "our DFT code", "known_error": "In our tests on over 100 crystals, our DFT code's and VASP's mean charges of an element differed by 0.01 e in the median, and by about 0.3 e at most, in perchlorates, where our DFT code's match a calculation with all the electrons."}, "notes": ["A Bader charge is not an oxidation state: in a salt it's usually smaller, and in an alloy it also counts how the atoms share the space.", "Our own script averages the atoms' charges, and gives any maximum of the density on a bond between two like atoms of a non-metal or metalloid to those atoms.", "Electrons between the atoms, as in an electride, count as an atom's unless the density has a maximum there.", "The values leave out spin–orbit coupling.", "The remaining notes are on the crystal's structure and ground state.", "r²SCAN+rVV10 can give a metal moments that are too large, or that the real one lacks, and can choose the wrong order."], "caution": "The crystal's structure or ground state is in some doubt; see the notes after the results.", "structure": {"cell": {"a": 4.291, "c": 29.159}, "sites": [["Ba", "6c", 0, 0, 0.4309], ["Ir", "3a", 0, 0, 0], ["Ga", "6c", 0, 0, 0.3121]], "relaxed_in": "r²SCAN+rVV10", "starting_structure": "a calculated one from the Alexandria database"}, "values": {"mean_charges_e": {"Ba": 0.79, "Ir": -1.52, "Ga": -0.03}, "mean_basin_volumes_Å3": {"Ba": 42.5, "Ir": 28.4, "Ga": 20.8}}, "ground_state": {"method": "r²SCAN+rVV10", "program": "our DFT code", "energy_above_hull_meV_per_atom": 66, "magnetic_order": "antiferromagnetic"}, "notes_on_the_results": {"notes": ["The remaining notes are on the crystal's structure and ground state.", "The crystal's strongest bonds, judged by their lengths, formed layers before its relaxation, and now form a three-dimensional network."]}, "run_times": {"this_property": ["Our DFT code, r²SCAN+rVV10 single point with Bader charges (10 atoms, 361 k-points, spin-polarised): 26 s on 16 vCPUs (Intel Xeon)."]}}